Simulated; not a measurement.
{"formula": "MgCoIn2", "space_group": "Imm2", "property": "magnetocrystalline anisotropy and orbital moments", "method": {"name": "r²SCAN with spin–orbit coupling, in the projected form, by second variation, summed by tetrahedra", "program": "dft", "known_error": "On 20 ferromagnetic metals in our tests, given their measured structures and orders, it had the measured easy direction for 16 and the anisotropy constant within a factor of two for 10, but another order can reverse its sign. r²SCAN has no unique form for spins that can tilt. On 60 random magnets with small cells, in the DFT code but with smearing, older PAW data and coarser k-meshes, the spin–orbit part in its multicollinear form, which we trust less, differed from the projected form's by a median of 21%, and had the other sign for 6. In the projected form, second variation came within 10% of self-consistent runs for 56 of the 58 of those that had both."}, "notes": ["The anisotropy is for 0 K, and includes the dipolar energy. We haven't tested the orbital moments against measurements.", "The remaining notes are on the crystal's structure and ground state.", "r²SCAN puts the magnetic metals Cr, Fe and Co too low in energy beside many of their compounds, so one that has been made can seem unstable, most of all where that element is among its competing phases.", "r²SCAN can give a metal moments that are too large, or that the real one lacks, and can choose the wrong order."], "values": {"anisotropy_constant_MJ_per_m3": 0.24, "anisotropy_energy_meV_per_magnetic_atom": 0.12, "easy_axis": "a", "hard_axis": "[0 2 −3]", "direction_is_clear_of_the_k_point_error": true, "orbital_moments_μB": {"spins along a": {"Co": 0.08}, "spins along [0 1 0.07]": {"Co": 0.086}}}, "structure": {"cell": {"a": 2.898, "b": 4.323, "c": 13.061}, "sites": [["Mg", "2a", 0, 0, 0], ["Co", "2b", 0, 0.5, 0.3194], ["In", "2a", 0, 0, 0.6382], ["In", "2b", 0, 0.5, 0.8243]], "relaxed_in": "r²SCAN", "starting_structure": "a calculated one from the Alexandria database"}, "ground_state": {"method": "r²SCAN", "program": "dft", "energy_above_hull_meV_per_atom": 130, "magnetic_order": "antiferromagnetic"}, "notes_on_the_results": {"notes": ["In the calculated order, spins are parallel out to 2.90 Å, and opposed in all of the Co–Co pairs at 4.32 Å and in all at 5.20 Å. The real crystal's pattern can be another.", "Spin–orbit coupling is added to the collinear state by second variation. In r²SCAN the spin moments within atomic spheres are Co ±1.18 μB.", "The easiest direction is a. Spins along [0 1 0.07] cost 0.124 meV per magnetic atom more, and along [0 2 −3], the hardest, 0.212. The barrier between the first two is K = 0.243 MJ/m³, to within about 0.036 from the k-points and how they are summed. The order has less symmetry than the crystal, and this is for the domain whose spins are reversed by the shortest step along [1 1 −1] and kept by that along [111].", "In meV per magnetic atom, the energy along [0 1 0.07] less that along a is made of +0.124 from spin–orbit coupling in second variation with smearing, −0.011 from removing the smearing and +0.011 from the dipolar fields between the atoms (without a sample's shape). Half the change in each element's spin–orbit energy is Mg −0.001, Co +0.089, In +0.037. That splits what two elements cause together equally between them, and would add up to the first part if second order were exact.", "Orbital moments are means over a site's atoms, projected on orthogonalised (Löwdin) atomic orbitals, in second variation, and positive where parallel to the atom's spin.", "The dipolar part is summed over the spin density of the run without spin–orbit coupling. It leaves out each atom's field on itself, taking an atom to be all the points that lie nearest to it.", "In its projected form, r²SCAN sees the spin density only along the direction that is being tested, so a tilt of the spins away from that direction has no exchange field.", "The finest k-mesh has 2,592 points. The directions' energies are summed on it by tetrahedra, which have no smearing but converge more slowly with the k-mesh. The density, the spin and orbital moments and the elements' shares have a Gaussian smearing of 0.1 eV. The PAW data and the cutoff, of 561 eV, are the defaults of the DFT code."]}, "run_times": {"this_property": ["r²SCAN single point (8 atoms, 324 k-points, spin-polarised): 24 s on 8 vCPUs (Intel Xeon).", "NumPy and SciPy, dipolar sum over the spin density: 2 s on 8 vCPUs (Intel Xeon).", "r²SCAN single point with force-theorem magnetic anisotropy, continued from the converged state (8 atoms, 324 k-points, 2,592-point k-mesh for the non-self-consistent bands, spin-polarised): 4.5 min on 8 vCPUs (Intel Xeon).", "Together these used 40 vCPU-minutes."]}}